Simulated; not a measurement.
{"formula": "Y3MgAu3In2", "space_group": "Amm2", "property": "electric field gradients and quadrupole couplings", "method": {"name": "r²SCAN", "program": "dft", "known_error": "These runs use's own PAW data, which differ from the ground state's."}, "notes": ["The gradients are for atoms at rest. Vzz is the tensor's principal value of largest size. A coupling is the size of eQVzz/h, for the isotope's tabulated quadrupole moment Q (Stone, IAEA, INDC(NDS)-0833, 2021). A site's number counts its element's sites in the structure's order.", "Spin–orbit coupling is left out, which can move the gradients at and beside Au and In. In our tests it moved some heavy elements' by next to nothing, and Bi's in Bi₂Se₃ by over half."], "caution": "Some of these results are doubtful; see the notes after them.", "structure": {"cell": {"a": 3.95, "b": 13.444, "c": 7.696}, "sites": [["Y", "2a", 0, 0, 0], ["Y", "4d", 0, 0.2042, 0.3904], ["Mg", "2b", 0.5, 0, 0.3408], ["Au", "2a", 0, 0, 0.5819], ["Au", "4e", 0.5, 0.1625, 0.0995], ["In", "4e", 0.5, 0.1297, 0.7209]], "relaxed_in": "r²SCAN", "starting_structure": "a calculated one from the Open Quantum Materials Database"}, "values": {"sites": {"Y1": {"Vzz_1e21_V_per_m2": 4.08, "asymmetry": 0.57}, "Y2": {"Vzz_1e21_V_per_m2": 2.87, "asymmetry": 0.71}, "Mg": {"Vzz_1e21_V_per_m2": 0.18, "asymmetry": 0.04, "isotope": "25Mg", "quadrupole_coupling_size_MHz": 0.85, "highest_NQR_line_MHz": 0.255}, "Au1": {"Vzz_1e21_V_per_m2": 13.0, "asymmetry": 0.48, "Vzz_axis": "along a", "isotope": "197Au", "quadrupole_coupling_size_MHz": 171, "highest_NQR_line_MHz": 89.0}, "Au2": {"Vzz_1e21_V_per_m2": 24.5, "asymmetry": 0.4, "Vzz_axis": "along a", "isotope": "197Au", "quadrupole_coupling_size_MHz": 324, "highest_NQR_line_MHz": 166}, "In": {"Vzz_1e21_V_per_m2": -7.86, "asymmetry": 0.26, "isotope": "115In", "quadrupole_coupling_size_MHz": 147, "highest_NQR_line_MHz": 24.3}}}, "ground_state": {"method": "r²SCAN", "program": "dft", "energy_above_hull_meV_per_atom": 0, "magnetic_order": "none"}, "notes_on_the_results": {"notes": ["At Au1, a coarser mesh of k-points changes the gradient by 8%.", "By Löwdin's projections in the DFT code, Au1's d orbitals hold 9.63 electrons, and dxy + dx²−y² − (dxz + dyz)/2 − dz² is −0.01, with z along the axis of Vzz; Au2's d orbitals hold 9.57 electrons, and dxy + dx²−y² − (dxz + dyz)/2 − dz² is −0.01, with z along the axis of Vzz. These counts move charge from anions to cations, so they compare only between sites with like neighbours, and to about 0.03 electron. A positive imbalance makes Vzz more positive, but uneven p orbitals, which aren't counted, often outweigh it.", "The gradient at Au1 and Au2 is less sure than the known error says. Those of linear gold(I) were 11 to 38% too small, and those of square-planar gold(III) up to 1.9 mm/s off, most of all where the measured one is near zero.", "At Y1, Y2, Mg and In, a coarser mesh of k-points may change the gradient by up to a quarter, or by 0.04 × 10²¹ V/m² where it is small."]}, "run_times": {"this_property": ["r²SCAN single point with electric field gradients (9 atoms, 1,920 k-points): 5.5 min on 4 vCPUs (Intel Xeon).", "r²SCAN single point with electric field gradients on a coarser k-mesh as a check (9 atoms, 1,040 k-points): 2.5 min on 4 vCPUs (Intel Xeon).", "r²SCAN single point (9 atoms, 480 k-points): 57 s on 4 vCPUs (AMD EPYC).", "Together these used 36 vCPU-minutes."]}}